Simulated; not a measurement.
{"formula": "WTeSe", "space_group": "P-6m2", "property": "lattice thermal conductivity", "of": {"temperature_K": 600}, "method": {"name": "the phonons' Boltzmann equation with three-phonon, four-phonon and isotope scattering, and wave-like tunnelling between branches, on forces from r²SCAN+rVV10", "program": "The DFT code, phono3py 4.13 and FourPhonon 1.3, with our own scripts for the force constants", "known_error": "In our test of r²SCAN+rVV10 near 300 K on 14 crystals of layers or chains, and none of molecules, it was typically a factor of 1.4 from the measured value, and mostly too high."}, "notes": ["Te and Se are ordered here on sites with like surroundings, over which a real sample may mix them at random. The conductivity is the ordered model's. Scattering by disorder is left out, so the disordered alloy's may be several times lower, above all where it mixes unlike masses.", "The conductivity is a mean over directions, for the perfect lattice as it is at 0 K, whether or not that survives to this temperature.", "The force constants were fitted to the forces in 124 randomly displaced supercells, with Born charges found by perturbation theory with r²SCAN.", "Across weak bonds the value is the least sure: in three layered crystals, other random supercells moved it by 11 to 24%, and the ratio of the best direction to the worst by up to 37%.", "The strongest bonds set the cubic forces' share, which says little of a loosely held atom.", "The carriers' medians are weighted by the heat that each mode carries, and that of the free path needn't be the product of the other two. These medians follow whichever modes still carry the heat, so more scattering can raise them.", "The carriers' speed along a direction is only its part that way, and the figures that name no direction are of the mean.", "Branches are counted from the lowest at each wavevector.", "The phonons' mesh has 2,205 wavevectors, and a listed mode's share of the heat is that of all its equivalent wavevectors together. The modes nearest Γ also stand for the longer waves that the mesh misses, so their shares, and those of the lowest frequencies, depend on the mesh.", "The grains' walls are taken to scatter every phonon. The values by axis within one grain include tunnelling.", "An element's sites are numbered in the order in which the structure lists them.", "Wavevectors q are in the reciprocal axes of the conventional cell.", "The values leave out spin–orbit coupling.", "The remaining notes are on the crystal's structure and ground state.", "The ground state's two gaps alone don't show whether spin–orbit coupling has inverted the bands.", "Without spin–orbit coupling, a narrow gap in r²SCAN+rVV10 of a compound of Sb, Te, Hg or Tl can be too wide as well as too narrow.", "With spin–orbit coupling a gap in r²SCAN+rVV10 is usually too narrow, unless the bands are inverted, so it needn't be nearer the real one than the gap without."], "values": {"conductivity_W_per_m_K": 11, "conductivity_by_axis_W_per_m_K": {"a": 16, "b": 16, "c": 0.64}, "isotopically_pure_conductivity_W_per_m_K": 11, "conductivity_in_100_nm_grains_W_per_m_K": 7.0, "conductivity_by_axis_within_one_100_nm_grain_W_per_m_K": {"a": 10, "b": 10, "c": 0.3}, "frequency_below_which_heat_is_carried_in_100_nm_grains_cm-1": {"50%": 69, "90%": 107}, "percent_of_heat_by_the_lowest_three_branches_in_100_nm_grains": 44, "lattice_thermal_diffusivity_mm2_per_s": 6.3, "isochoric_heat_capacity_MJ_per_m3_K": 1.77, "heat_carriers": {"median_free_path_nm": 53, "median_speed_km_per_s": 2.3, "median_lifetime_ps": 20, "percent_of_heat_capacity_that_carries_half_the_heat": 3.9}, "heat_carriers_along_the_best_direction": {"median_speed_km_per_s": 1.9, "median_lifetime_ps": 20, "percent_of_heat_capacity_that_carries_half_the_heat": 2.5}, "heat_carriers_along_the_worst_direction": {"median_speed_km_per_s": 1.3, "median_lifetime_ps": 53, "percent_of_heat_capacity_that_carries_half_the_heat": 0.08}, "frequency_below_which_heat_is_carried_cm-1": {"50%": 63, "90%": 101}, "percent_of_heat_by_frequency_cm-1": {"0 to 20": 6, "20 to 40": 20, "40 to 60": 22, "60 to 80": 25, "80 to 100": 16, "100 to 120": 6, "over 120": 4}, "percent_of_heat_by_branch": {"1": 13, "2": 15, "3": 17, "4": 16, "5": 17, "6": 19, "7 to 18": 4}, "modes_that_carry_the_most_heat": [{"branch": 3, "at": "q = (1/21, 0, 1/5)", "equivalent_wavevectors": 12, "frequency_cm-1": 24, "speed_km_per_s": 3.9, "lifetime_ps": 67, "percent_of_heat": 2.4}, {"branch": 3, "at": "q = (1/21, 0, 0)", "equivalent_wavevectors": 6, "frequency_cm-1": 23, "speed_km_per_s": 4.1, "lifetime_ps": 84, "percent_of_heat": 1.9}, {"branch": 2, "at": "q = (1/21, 0, 1/5)", "equivalent_wavevectors": 12, "frequency_cm-1": 16, "speed_km_per_s": 2.5, "lifetime_ps": 83, "percent_of_heat": 1.2}, {"branch": 6, "at": "q = (2/21, 1/21, 2/5)", "equivalent_wavevectors": 24, "frequency_cm-1": 59, "speed_km_per_s": 3.5, "lifetime_ps": 24, "percent_of_heat": 1.2}, {"branch": 6, "at": "q = (1/7, 1/21, 1/5)", "equivalent_wavevectors": 24, "frequency_cm-1": 77, "speed_km_per_s": 3.2, "lifetime_ps": 29, "percent_of_heat": 1.1}, {"branch": 6, "at": "q = (1/7, 1/21, 2/5)", "equivalent_wavevectors": 24, "frequency_cm-1": 77, "speed_km_per_s": 3.2, "lifetime_ps": 29, "percent_of_heat": 1.1}, {"branch": 6, "at": "q = (2/21, 1/21, 1/5)", "equivalent_wavevectors": 24, "frequency_cm-1": 60, "speed_km_per_s": 3.4, "lifetime_ps": 22, "percent_of_heat": 1.1}, {"branch": 2, "at": "q = (1/21, 0, 0)", "equivalent_wavevectors": 6, "frequency_cm-1": 14, "speed_km_per_s": 2.6, "lifetime_ps": 110, "percent_of_heat": 1.0}], "heat_capacity_weighted_anharmonic_linewidth_percent_of_frequency": 0.64, "cubic_forces_at_classical_thermal_displacements_percent_of_harmonic": 19, "four_phonon_percent_of_heat_carrying_phonons_scattering": 7, "tunnelling_percent_of_conductivity": 0}, "structure": {"cell": {"a": 3.412, "c": 13.705}, "sites": [["W", "1a", 0, 0, 0], ["W", "1d", "1/3", "2/3", 0.5], ["Te", "2g", 0, 0, 0.365], ["Se", "2h", "1/3", "2/3", 0.1188]], "relaxed_in": "r²SCAN+rVV10", "starting_structure": "a calculated one from the Alexandria database"}, "ground_state": {"method": "r²SCAN+rVV10", "program": "dft", "energy_above_hull_meV_per_atom": 49, "magnetic_order": "none"}, "notes_on_the_results": {"notes": ["The conductivity would be 11% higher without four-phonon scattering, and 13% lower in the relaxation-time approximation.", "Our own correction for the longest sound waves, which phono3py's mesh samples poorly, gives 4% of the conductivity.", "By the fitted force constants, the lowest optical mode at Γ is 22 cm⁻¹, moving the atoms mostly perpendicular to c, with 49% of its kinetic energy on W (30% on W1 and 18% on W2), 26% on Se and 25% on Te; and the lowest mode of the waves that double the cell, at A, is 14 cm⁻¹, moving the atoms mostly perpendicular to c, with 58% of its kinetic energy on Te and 42% on W (42% on W2). Under 40 cm⁻¹ the fit can be off by tens of cm⁻¹, and can hide a weak instability. A mode can be low because its atoms are heavy, so these shares needn't show which atom is held most loosely.", "A separate calculation of its harmonic spectrum, by frozen waves, found no imaginary mode at its own wavevectors.", "The remaining notes are on the crystal's structure and ground state.", "Another structure of this formula, one from Alexandria in space group C2/m, lies 34 meV per atom below the crystal."]}, "run_times": {"this_property": ["Drawing of randomly displaced supercells: 1 s on 4 vCPUs (Intel Xeon).", "r²SCAN+rVV10 single point, 98 runs: from 5 s (24 atoms, 18 k-points) to 41 s (30 atoms, 20 k-points) on 16 vCPUs, summing to 30 min.", "r²SCAN+rVV10 single point, 30 runs (18 atoms): from 26 s (18 k-points) to 42 s (20 k-points) on 4 vCPUs (Intel Xeon), summing to 16 min.", "r²SCAN DFPT permittivity and Born charges with their ground state (6 atoms, 363 k-points, 900-point k-mesh for the density and further k-points of its own for the field's response): 54 s on 16 vCPUs (Intel Xeon).", "phono3py and FourPhonon, phonon Boltzmann transport with three-phonon scattering and randomly sampled four-phonon processes, after a fit of force constants to given forces (6 atoms, 2,205 three-phonon q-points): 5.3 min on 16 vCPUs (AMD EPYC).", "Together these used 11 vCPU-hours."]}}